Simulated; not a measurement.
{"formula": "SrH2", "space_group": "Pnma", "property": "band gap", "method": {"name": "HSE06, without phonons or spin–orbit coupling, but for the values that name the coupling", "program": "dft"}, "notes": ["HSE06's band edges were sought on its k-mesh, at points where the ground state's bands lie at or near their edges, and where its own levels pointed to a narrower gap. So a place that symmetry doesn't fix is usually taken from those bands, and is only rough.", "Coordinates of k are in the reciprocal axes of the conventional cell."], "values": {"band_gap_eV": 4.16, "gap_type": "indirect", "valence_top_at": "Γ", "conduction_bottom_at": "near k = (0.46, 0.37, 0)", "least_direct_gap_eV": 4.92, "least_direct_gap_at": "near k = (0, 0, 0.29)", "band_gap_with_spin_orbit_eV": 4.15}, "structure": {"cell": {"a": 6.347, "b": 3.842, "c": 7.301}, "sites": [["Sr", "4c", 0.2393, 0.25, 0.1119], ["H", "4c", 0.3551, 0.25, 0.4281], ["H", "4c", 0.473, 0.25, 0.8224]], "relaxed_in": "r²SCAN", "starting_structure": "a measured one, of the deuterated compound, from the Crystallography Open Database"}, "ground_state": {"method": "r²SCAN", "program": "dft", "energy_above_hull_meV_per_atom": 0, "band_gap_eV": 3.65, "magnetic_order": "none"}, "notes_on_the_results": {"notes": ["The gap with spin–orbit coupling is HSE06's, less the 0.01 eV that the coupling takes from the gap in r²SCAN on this structure."], "on_the_method": {"known_error": "In our tests on crystals other than halides to which it gave 4 to 6 eV, HSE06 missed 14 measured band gaps by 0.4 eV on average, nearly always too narrow, and 28 edges of absorption by as much, either way."}}, "run_times": {"this_property": ["HSE06 single point with band energies (12 atoms, 45 k-points, bands at 8 k-points): 10 s on 16 vCPUs (AMD EPYC).", "r²SCAN+SOC single point with band energies (12 atoms, 54 k-points, with a search for the band edges over many further k-points): 6 s on 16 vCPUs (AMD EPYC).", "Together these used 4.3 vCPU-minutes.", "Of these, the runs added for a study of the band edges with spin–orbit coupling (methods run: r²SCAN+SOC) used 96 vCPU-seconds.", "A calculation may also rest on runs that weren't added for it."]}}